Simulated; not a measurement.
{"formula": "Ge3Si13", "space_group": "P1", "property": "infrared spectrum", "method": {"name": "r²SCAN, from the harmonic vibrations at Γ and the Born charges", "program": "dft", "known_error": "In our tests of r²SCAN on 200 measured infrared and Raman lines of 41 crystals, half of the frequencies were within 1.6% and nine in ten within 7%, soft ones worst, but no intensity was compared with a measurement."}, "notes": ["By symmetry, the optical modes are 93A, seen in both Raman and infrared spectra.", "Only a few kinds of bond are examined in naming a mode's motion, so it may also stretch others.", "The lines are at their harmonic, transverse frequencies. Stability away from Γ wasn't calculated. Intensities are areas, averaged over directions and for a mole of the formula as it's written. A relative one has the largest as 100. Only the main shares of the kinetic energy are given."], "values": {"infrared_active_lines": 93, "strongest_line_cm-1": 172, "its_intensity_km_per_mol": 0.55, "total_intensity_km_per_mol": 7.14, "highest_polar_longitudinal_frequency_cm-1": 507, "lines": [{"frequency_cm-1": 94, "symmetry": "A", "relative_intensity": 11, "raman_active": true, "kinetic_energy": "Ge 69%, Si 31%"}, {"frequency_cm-1": 95, "symmetry": "A", "relative_intensity": 16, "raman_active": true, "kinetic_energy": "Ge 64%, Si 36%"}, {"frequency_cm-1": 101, "symmetry": "A", "relative_intensity": 12, "raman_active": true, "kinetic_energy": "Ge 52%, Si 48%"}, {"frequency_cm-1": 102, "symmetry": "A", "relative_intensity": 5, "raman_active": true, "kinetic_energy": "Ge 59%, Si 41%"}, {"frequency_cm-1": 106, "symmetry": "A", "relative_intensity": 17, "raman_active": true, "kinetic_energy": "Ge 55%, Si 45%"}, {"frequency_cm-1": 112, "symmetry": "A", "relative_intensity": 34, "raman_active": true, "kinetic_energy": "Ge 62%, Si 38%"}, {"frequency_cm-1": 117, "symmetry": "A", "relative_intensity": 7, "raman_active": true, "kinetic_energy": "Si 67%, Ge 33%"}, {"frequency_cm-1": 120, "symmetry": "A", "relative_intensity": 24, "raman_active": true, "kinetic_energy": "Ge 54%, Si 46%"}, {"frequency_cm-1": 124, "symmetry": "A", "relative_intensity": 26, "raman_active": true, "kinetic_energy": "Si 56%, Ge 44%"}, {"frequency_cm-1": 126, "symmetry": "A", "relative_intensity": 12, "raman_active": true, "kinetic_energy": "Ge 51%, Si 49%"}, {"frequency_cm-1": 134, "symmetry": "A", "relative_intensity": 52, "raman_active": true, "kinetic_energy": "Si 51%, Ge 49%"}, {"frequency_cm-1": 135, "symmetry": "A", "relative_intensity": 25, "raman_active": true, "kinetic_energy": "Si 51%, Ge 49%"}, {"frequency_cm-1": 137, "symmetry": "A", "relative_intensity": 23, "raman_active": true, "kinetic_energy": "Si 58%, Ge 42%"}, {"frequency_cm-1": 140, "symmetry": "A", "relative_intensity": 16, "raman_active": true, "kinetic_energy": "Si 51%, Ge 49%"}, {"frequency_cm-1": 148, "symmetry": "A", "relative_intensity": 19, "raman_active": true, "kinetic_energy": "Si 67%, Ge 33%"}, {"frequency_cm-1": 152, "symmetry": "A", "relative_intensity": 4, "raman_active": true, "kinetic_energy": "Si 55%, Ge 45%"}, {"frequency_cm-1": 153, "symmetry": "A", "relative_intensity": 9, "raman_active": true, "kinetic_energy": "Si 62%, Ge 38%"}, {"frequency_cm-1": 160, "symmetry": "A", "relative_intensity": 29, "raman_active": true, "kinetic_energy": "Si 84%, Ge 16%"}, {"frequency_cm-1": 161, "symmetry": "A", "relative_intensity": 6, "raman_active": true, "kinetic_energy": "Si 81%, Ge 19%"}, {"frequency_cm-1": 166, "symmetry": "A", "relative_intensity": 27, "raman_active": true, "kinetic_energy": "Si 70%, Ge 30%"}, {"frequency_cm-1": 172, "symmetry": "A", "relative_intensity": 100, "raman_active": true, "kinetic_energy": "Si 83%, Ge 17%"}, {"frequency_cm-1": 174, "symmetry": "A", "relative_intensity": 2, "raman_active": true, "kinetic_energy": "Si 91%"}, {"frequency_cm-1": 179, "symmetry": "A", "relative_intensity": 5, "raman_active": true, "kinetic_energy": "Si 89%"}, {"frequency_cm-1": 184, "symmetry": "A", "relative_intensity": 8, "raman_active": true, "kinetic_energy": "Si 80%, Ge 20%"}, {"frequency_cm-1": 190, "symmetry": "A", "relative_intensity": 5, "raman_active": true, "kinetic_energy": "Si 89%"}, {"frequency_cm-1": 194, "symmetry": "A", "relative_intensity": 33, "raman_active": true, "kinetic_energy": "Si 92%"}, {"frequency_cm-1": 200, "symmetry": "A", "relative_intensity": 39, "raman_active": true, "kinetic_energy": "Si 90%"}, {"frequency_cm-1": 201, "symmetry": "A", "relative_intensity": 4, "raman_active": true, "kinetic_energy": "Si 90%"}, {"frequency_cm-1": 204, "symmetry": "A", "relative_intensity": 7, "raman_active": true, "kinetic_energy": "Si 84%, Ge 16%"}, {"frequency_cm-1": 210, "symmetry": "A", "relative_intensity": 40, "raman_active": true, "kinetic_energy": "Si 88%"}, {"frequency_cm-1": 221, "symmetry": "A", "relative_intensity": 17, "raman_active": true, "kinetic_energy": "Si 72%, Ge 28%"}, {"frequency_cm-1": 227, "symmetry": "A", "relative_intensity": 12, "raman_active": true, "kinetic_energy": "Si 85%, Ge 15%"}, {"frequency_cm-1": 240, "symmetry": "A", "relative_intensity": 25, "raman_active": true, "kinetic_energy": "Si 78%, Ge 22%"}, {"frequency_cm-1": 241, "symmetry": "A", "relative_intensity": 22, "raman_active": true, "kinetic_energy": "Si 74%, Ge 26%"}, {"frequency_cm-1": 251, "symmetry": "A", "relative_intensity": 1, "raman_active": true, "kinetic_energy": "Si 50%, Ge 50%"}, {"frequency_cm-1": 254, "symmetry": "A", "relative_intensity": 0, "raman_active": true, "kinetic_energy": "Ge 72%, Si 28%"}, {"frequency_cm-1": 268, "symmetry": "A", "relative_intensity": 1, "raman_active": true, "kinetic_energy": "Si 56%, Ge 44%"}, {"frequency_cm-1": 277, "symmetry": "A", "relative_intensity": 5, "raman_active": true, "kinetic_energy": "Si 70%, Ge 30%"}, {"frequency_cm-1": 286, "symmetry": "A", "relative_intensity": 2, "raman_active": true, "kinetic_energy": "Si 83%, Ge 17%"}, {"frequency_cm-1": 286, "symmetry": "A", "relative_intensity": 5, "raman_active": true, "kinetic_energy": "Si 86%"}, {"frequency_cm-1": 296, "symmetry": "A", "relative_intensity": 0, "raman_active": true, "kinetic_energy": "Si 84%, Ge 16%"}, {"frequency_cm-1": 306, "symmetry": "A", "relative_intensity": 2, "raman_active": true, "kinetic_energy": "Si 82%, Ge 18%"}, {"frequency_cm-1": 309, "symmetry": "A", "relative_intensity": 3, "raman_active": true, "kinetic_energy": "Si 84%, Ge 16%"}, {"frequency_cm-1": 316, "symmetry": "A", "relative_intensity": 9, "raman_active": true, "kinetic_energy": "Si 87%"}, {"frequency_cm-1": 321, "symmetry": "A", "relative_intensity": 0, "raman_active": true, "kinetic_energy": "Si 83%, Ge 17%"}, {"frequency_cm-1": 335, "symmetry": "A", "relative_intensity": 0, "raman_active": true, "kinetic_energy": "Si 88%"}, {"frequency_cm-1": 335, "symmetry": "A", "relative_intensity": 11, "raman_active": true, "kinetic_energy": "Si 84%, Ge 16%", "motion": "stretches Ge–Si"}, {"frequency_cm-1": 343, "symmetry": "A", "relative_intensity": 0, "raman_active": true, "kinetic_energy": "Si 86%"}, {"frequency_cm-1": 352, "symmetry": "A", "relative_intensity": 5, "raman_active": true, "kinetic_energy": "Si 90%"}, {"frequency_cm-1": 365, "symmetry": "A", "relative_intensity": 18, "raman_active": true, "kinetic_energy": "Si 91%"}, {"frequency_cm-1": 369, "symmetry": "A", "relative_intensity": 16, "raman_active": true, "kinetic_energy": "Si 87%", "motion": "stretches Ge–Si"}, {"frequency_cm-1": 374, "symmetry": "A", "relative_intensity": 4, "raman_active": true, "kinetic_energy": "Si 92%"}, {"frequency_cm-1": 379, "symmetry": "A", "relative_intensity": 9, "raman_active": true, "kinetic_energy": "Si 89%", "motion": "stretches Ge–Si"}, {"frequency_cm-1": 383, "symmetry": "A", "relative_intensity": 13, "raman_active": true, "kinetic_energy": "Si 88%", "motion": "stretches Ge–Si"}, {"frequency_cm-1": 386, "symmetry": "A", "relative_intensity": 39, "raman_active": true, "kinetic_energy": "Si 86%", "motion": "stretches Ge–Si"}, {"frequency_cm-1": 390, "symmetry": "A", "relative_intensity": 10, "raman_active": true, "kinetic_energy": "Si 89%", "motion": "stretches Ge–Si"}, {"frequency_cm-1": 393, "symmetry": "A", "relative_intensity": 21, "raman_active": true, "kinetic_energy": "Si 84%, Ge 16%", "motion": "stretches Ge–Si"}, {"frequency_cm-1": 396, "symmetry": "A", "relative_intensity": 23, "raman_active": true, "kinetic_energy": "Si 85%", "motion": "stretches Ge–Si"}, {"frequency_cm-1": 398, "symmetry": "A", "relative_intensity": 3, "raman_active": true, "kinetic_energy": "Si 85%, Ge 15%", "motion": "stretches Ge–Si"}, {"frequency_cm-1": 401, "symmetry": "A", "relative_intensity": 22, "raman_active": true, "kinetic_energy": "Si 86%", "motion": "stretches Ge–Si"}, {"frequency_cm-1": 405, "symmetry": "A", "relative_intensity": 13, "raman_active": true, "kinetic_energy": "Si 92%", "motion": "stretches Ge–Si and Si–Si"}, {"frequency_cm-1": 414, "symmetry": "A", "relative_intensity": 5, "raman_active": true, "kinetic_energy": "Si 92%", "motion": "stretches Ge–Si and Si–Si"}, {"frequency_cm-1": 417, "symmetry": "A", "relative_intensity": 14, "raman_active": true, "kinetic_energy": "Si 94%", "motion": "stretches Si–Si and Ge–Si"}, {"frequency_cm-1": 423, "symmetry": "A", "relative_intensity": 4, "raman_active": true, "kinetic_energy": "Si 94%", "motion": "stretches Si–Si and Ge–Si"}, {"frequency_cm-1": 427, "symmetry": "A", "relative_intensity": 8, "raman_active": true, "kinetic_energy": "Si 94%", "motion": "stretches Si–Si and Ge–Si"}, {"frequency_cm-1": 437, "symmetry": "A", "relative_intensity": 5, "raman_active": true, "kinetic_energy": "Si 96%", "motion": "stretches Si–Si and Ge–Si"}, {"frequency_cm-1": 442, "symmetry": "A", "relative_intensity": 11, "raman_active": true, "kinetic_energy": "Si 97%", "motion": "stretches Si–Si"}, {"frequency_cm-1": 443, "symmetry": "A", "relative_intensity": 38, "raman_active": true, "kinetic_energy": "Si 98%", "motion": "stretches Si–Si"}, {"frequency_cm-1": 447, "symmetry": "A", "relative_intensity": 46, "raman_active": true, "kinetic_energy": "Si 97%", "motion": "stretches Si–Si"}, {"frequency_cm-1": 449, "symmetry": "A", "relative_intensity": 32, "raman_active": true, "kinetic_energy": "Si 96%", "motion": "stretches Si–Si"}, {"frequency_cm-1": 454, "symmetry": "A", "relative_intensity": 12, "raman_active": true, "kinetic_energy": "Si 98%", "motion": "stretches Si–Si"}, {"frequency_cm-1": 460, "symmetry": "A", "relative_intensity": 14, "raman_active": true, "kinetic_energy": "Si 99%", "motion": "stretches Si–Si"}, {"frequency_cm-1": 461, "symmetry": "A", "relative_intensity": 0, "raman_active": true, "kinetic_energy": "Si 100%", "motion": "stretches Si–Si"}, {"frequency_cm-1": 463, "symmetry": "A", "relative_intensity": 8, "raman_active": true, "kinetic_energy": "Si 100%", "motion": "stretches Si–Si"}, {"frequency_cm-1": 464, "symmetry": "A", "relative_intensity": 8, "raman_active": true, "kinetic_energy": "Si 100%", "motion": "stretches Si–Si"}, {"frequency_cm-1": 466, "symmetry": "A", "relative_intensity": 20, "raman_active": true, "kinetic_energy": "Si 100%", "motion": "stretches Si–Si"}, {"frequency_cm-1": 468, "symmetry": "A", "relative_intensity": 1, "raman_active": true, "kinetic_energy": "Si 100%", "motion": "stretches Si–Si"}, {"frequency_cm-1": 469, "symmetry": "A", "relative_intensity": 19, "raman_active": true, "kinetic_energy": "Si 100%", "motion": "stretches Si–Si"}, {"frequency_cm-1": 472, "symmetry": "A", "relative_intensity": 4, "raman_active": true, "kinetic_energy": "Si 100%", "motion": "stretches Si–Si"}, {"frequency_cm-1": 473, "symmetry": "A", "relative_intensity": 11, "raman_active": true, "kinetic_energy": "Si 100%", "motion": "stretches Si–Si"}, {"frequency_cm-1": 476, "symmetry": "A", "relative_intensity": 2, "raman_active": true, "kinetic_energy": "Si 99%", "motion": "stretches Si–Si"}, {"frequency_cm-1": 478, "symmetry": "A", "relative_intensity": 60, "raman_active": true, "kinetic_energy": "Si 99%", "motion": "stretches Si–Si"}, {"frequency_cm-1": 478, "symmetry": "A", "relative_intensity": 0, "raman_active": true, "kinetic_energy": "Si 100%", "motion": "stretches Si–Si"}, {"frequency_cm-1": 481, "symmetry": "A", "relative_intensity": 2, "raman_active": true, "kinetic_energy": "Si 100%", "motion": "stretches Si–Si"}, {"frequency_cm-1": 481, "symmetry": "A", "relative_intensity": 5, "raman_active": true, "kinetic_energy": "Si 100%", "motion": "stretches Si–Si"}, {"frequency_cm-1": 483, "symmetry": "A", "relative_intensity": 1, "raman_active": true, "kinetic_energy": "Si 100%", "motion": "stretches Si–Si"}, {"frequency_cm-1": 485, "symmetry": "A", "relative_intensity": 5, "raman_active": true, "kinetic_energy": "Si 100%", "motion": "stretches Si–Si"}, {"frequency_cm-1": 486, "symmetry": "A", "relative_intensity": 9, "raman_active": true, "kinetic_energy": "Si 100%", "motion": "stretches Si–Si"}, {"frequency_cm-1": 486, "symmetry": "A", "relative_intensity": 8, "raman_active": true, "kinetic_energy": "Si 100%", "motion": "stretches Si–Si"}, {"frequency_cm-1": 492, "symmetry": "A", "relative_intensity": 11, "raman_active": true, "kinetic_energy": "Si 100%", "motion": "stretches Si–Si"}, {"frequency_cm-1": 504, "symmetry": "A", "relative_intensity": 3, "raman_active": true, "kinetic_energy": "Si 99%", "motion": "stretches Si–Si"}, {"frequency_cm-1": 505, "symmetry": "A", "relative_intensity": 2, "raman_active": true, "kinetic_energy": "Si 99%", "motion": "stretches Si–Si"}, {"frequency_cm-1": 507, "symmetry": "A", "relative_intensity": 0, "raman_active": true, "kinetic_energy": "Si 99%", "motion": "stretches Si–Si"}]}, "structure": {"cell": {"a": 6.714, "b": 10.254, "c": 10.255, "alpha": 81.78, "beta": 70.9, "gamma": 83.74}, "sites": [["Ge", "1a", 0, 0, 0], ["Ge", "1a", 0.0008, 0.3736, 0.8759], ["Ge", "1a", 0.3724, 0.6059, 0.046], ["Ge", "1a", 0.5001, 0.8155, 0.062], ["Ge", "1a", 0.8728, 0.6735, 0.3581], ["Ge", "1a", 0.8739, 0.5506, 0.7305], ["Si", "1a", 0.0004, 0.2499, 0.2506], ["Si", "1a", -0.0003, 0.8787, 0.3754], ["Si", "1a", 0.0002, 0.755, 0.7478], ["Si", "1a", 0.0025, 0.498, 0.4966], ["Si", "1a", 0.3723, 0.8614, 0.2995], ["Si", "1a", 0.3725, 0.7369, 0.6708], ["Si", "1a", 0.3736, 0.1109, 0.5464], ["Si", "1a", 0.3746, 0.2329, 0.1717], ["Si", "1a", 0.3747, 0.4839, 0.4215], ["Si", "1a", 0.378, 0.9884, 0.9176], ["Si", "1a", 0.3794, 0.3597, 0.7941], ["Si", "1a", 0.4931, 0.6882, 0.4384], ["Si", "1a", 0.4962, 0.5636, 0.8082], ["Si", "1a", 0.499, 0.0631, 0.3134], ["Si", "1a", 0.5004, 0.1896, 0.9363], ["Si", "1a", 0.5008, 0.3127, 0.5613], ["Si", "1a", 0.5001, 0.4338, 0.1894], ["Si", "1a", 0.5002, 0.9393, 0.6854], ["Si", "1a", 0.8718, 0.1713, 0.857], ["Si", "1a", 0.8725, 0.0487, 0.2369], ["Si", "1a", 0.8722, 0.4203, 0.1126], ["Si", "1a", 0.8748, 0.2968, 0.4835], ["Si", "1a", 0.8739, 0.9249, 0.6084], ["Si", "1a", 0.8776, 0.7947, 0.982], ["Si", "1a", 0.9948, 0.6234, 0.1228], ["Si", "1a", 0.9994, 0.1264, 0.6239]], "relaxed_in": "r²SCAN", "starting_structure": "a calculated one from the Open Quantum Materials Database"}, "ground_state": {"method": "r²SCAN", "program": "dft", "energy_above_hull_meV_per_atom": 5, "magnetic_order": "none"}, "notes_on_the_results": {"notes": ["The Born charges, as means over directions and each element's atoms, are 0.06 for Ge and −0.01 for Si.", "The remaining notes are on the crystal's structure and ground state.", "At its size, the gap in r²SCAN is typically 20 to 40% too narrow, by our tests, and can be under half the real one."]}, "run_times": {"this_property": ["r²SCAN DFPT Γ-point phonons, permittivity and Born charges with their ground state (32 atoms, 40 k-points, 105-point k-mesh for the density and further k-points of its own for the field's response): 8.2 min on 16 vCPUs (AMD EPYC)."]}}